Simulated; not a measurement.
{"formula": "YP5O14", "space_group": "C2/c", "property": "point defect", "of": {"defect": "interstitial H"}, "method": {"name": "r²SCAN supercell at one k-point, searched from several starting structures in PBEsol, corrected for its size, and set against HSE06's band edges", "program": "VASP 6.6.1, with our DFT code for the band edges and the permittivity, and pydefect 0.10.1 for the correction", "known_error": "Hydrogen's levels were 0.07 eV from measured ones on average in eight semiconductors, though in wide gaps it came out deep where a shallow state is also seen; formation energies were 0.5 eV off for Schottky and Frenkel pairs, nearly all in halides, and a like calculation of neutral oxygen vacancies was 0.8 eV off."}, "notes": ["Charges from +1 to −1 were calculated, in a supercell of 80 atoms whose images lie 9.1 Å apart. There, at one mean-value k-point, away from Γ, VASP relaxed eleven defect structures with PBEsol, and then, with r²SCAN, the best at each charge that the defect held. A relaxation stops, often at its first step in the second functional, once it is predicted to gain under 4 meV more in the first or 8 meV in the second, and that gain is counted. One that runs out of steps may have up to 50 meV left. The size correction (after Kumagai and Oba) uses a static permittivity of 5.6 to 6.1 by axis.", "Only its likeliest places were calculated, so a lower one may have been missed. Only the nearest neighbours are listed, so longer bonds may be left out. HSE06 often makes so wide a gap too narrow, by a few tenths of an eV or, in the widest, by over 2 eV, so levels may lie further from one edge or both than is given, and one just inside the true gap may be missed. The edges' error also passes into the formation energies of charged states, and of those with a shallow or localised carrier.", "The remaining notes are on the crystal's structure and ground state.", "The gap in r²SCAN is typically 20 to 30% too narrow, by our tests."], "values": {"host_band_gap_eV": 7.5, "stable_charges": [1, -1], "transition_levels": [{"charges": "+1/-1", "above_valence_band_eV": 3.89, "below_conduction_band_eV": 3.61}], "formation_energy_with_fermi_level_at_valence_band_top_eV": {"+1": -2.19, "-1": 5.59}, "formation_energy_with_fermi_level_in_mid_gap_eV": 1.56, "growth_for_these_energies": {"favours_the_defect": "most", "chemical_potentials_from_elements_at_0_K_eV": {"H": -0.71}, "in_equilibrium_with": ["H₂ gas at 1000 K and 1 bar"]}}, "structure": {"cell": {"a": 12.919, "b": 12.791, "c": 12.467, "beta": 91.43}, "sites": [["Y", "4e", 0, 0.0201, 0.25], ["Y", "4e", 0, 0.4684, 0.25], ["P", "8f", 0.0239, 0.3486, 0.5336], ["P", "8f", 0.146, 0.034, 0.9996], ["P", "8f", 0.1488, 0.1683, 0.6029], ["P", "8f", 0.1779, 0.2483, 0.2605], ["P", "8f", 0.1823, 0.3632, 0.8906], ["O", "8f", 0.0239, 0.3983, 0.4273], ["O", "8f", 0.0602, 0.4028, 0.6327], ["O", "8f", 0.0769, 0.0655, 0.087], ["O", "8f", 0.0855, 0.2393, 0.5223], ["O", "8f", 0.0899, 0.1287, 0.693], ["O", "8f", 0.0918, 0.3019, 0.9437], ["O", "8f", 0.113, 0.038, 0.8863], ["O", "8f", 0.1161, 0.1549, 0.2844], ["O", "8f", 0.1291, 0.3491, 0.2322], ["O", "8f", 0.1527, 0.4516, 0.8219], ["O", "8f", 0.1935, 0.0822, 0.5273], ["O", "8f", 0.2419, 0.2731, 0.8348], ["O", "8f", 0.2441, 0.2375, 0.636], ["O", "8f", 0.2496, 0.3966, 0.9916]], "relaxed_in": "r²SCAN", "starting_structure": "a calculated one from the Materials Project"}, "ground_state": {"method": "r²SCAN", "program": "our DFT code", "energy_above_hull_meV_per_atom": 0, "magnetic_order": "none"}, "notes_on_the_results": {"notes": ["Aligned by the mean electrostatic potential, HSE06's valence-band top lies 0.85 eV below r²SCAN's, and its conduction-band bottom 0.41 eV above r²SCAN's, whose gap is 6.24 eV with the supercell's settings. Unless it is said below, a deep level stays put while those edges move, so its depth changes by that edge's shift.", "The level (+1/−1) takes more than one electron at once (negative U), and there the charge 0 lies 1.27 eV higher.", "At a charge of +1, it has 1 O at 0.99 Å. At a charge of −1, it has 1 P at 1.38 Å, and one P atom has moved 0.9 Å towards it.", "With the Fermi level at the valence-band top, the formation energy is 2.98 eV at a charge of 0. By these runs that charge is never stable.", "H₂ is taken as no richer than at 1000 K and 1 bar, and all else is at 0 K. Steam and hydrogen's other gaseous compounds are counted only as solids at 0 K, so in a crystal that hydrogen reduces easily the true formation energy is higher. With the Fermi level less than 2.19 eV above the valence-band top, or less than 1.91 eV below the conduction-band bottom, its energy is below zero, so it would form until it had pushed the Fermi level back."]}, "run_times": {"this_property": ["Our DFT code, r²SCAN single point (80 atoms, 12 k-points): 15 s on 16 vCPUs (AMD EPYC).", "Our DFT code, HSE06 single point with band energies (80 atoms, 9 k-points, bands at 1 k-point): 5.8 min on 32 vCPUs (AMD EPYC).", "Our DFT code, r²SCAN single point with band energies (80 atoms, 30 k-points, bands at 4 k-points): 22 s on 16 vCPUs (AMD EPYC).", "Our DFT code, r²SCAN DFPT Γ-point phonons, permittivity and Born charges with their ground state (80 atoms, 12 k-points, further k-points of its own for the field's response): 7.9 min on 16 vCPUs (AMD EPYC).", "pydefect, finite-size charge corrections, 11 runs: 2 to 3 s each on 4 vCPUs (Intel Xeon), summing to 23 s.", "Its runs, timed or not, include those on the perfect crystal, and any on an element, but not those behind its hull of competing phases."]}}